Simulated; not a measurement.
{"material": "amorphous SiO₂/largely crystalline HfO₂ with an oxide layer of 50% Ce and 50% In", "family": "dipole layers between amorphous silica and largely crystalline hafnia", "design": {"dopant": "Ce", "codopant": "In", "share": 50}, "added_cations_1e14_per_cm2": {"Ce": 3.63, "In": 3.63}, "method": "Learned potentials made this structure. NEP89 quenched the two films, and PET-MAD relaxed them, and then, with every mass set to 25 u, melted the middle of the stack at 5000 K, held it at 3200 K for 4.5 ps, cooled it to 1400 K in 9 ps and then to 100 K, and relaxed it. r²SCAN at 500 eV (PAW, Γ point, dipole correction) then relaxed it for up to 12 steps, towards 0.12 eV/Å. Atoms tagged 0 stayed where the potentials put them, and those tagged 2 moved as one body. The undoped stacks' and crystalline oxides' values were calculated beforehand in the DFT code, with the same PAW files. A threshold shift is the vacuum step of a blank, which is the same stack with a layer of HfO₂, less this stack's.", "check_against_measurements": "This method missed its check: for six elements, differences between mean shifts were 0.32 V off, where 0.25 was allowed and predicting no change gives 0.44. That supports a large change's direction, and not its size. The other quantities are unchecked. No measured shift was compared for Ce. No measured shift was compared for In.", "limits": "There is no silicon channel, gate metal or fixed charge, and the layer was put at the interface by hand. The potentials have no explicit long-range electrostatics. PET-MAD's energies favour large dipoles more than r²SCAN's do, so it probably exaggerates differences between layers. The slab's free faces can set its gap. The melt's height is fixed by an assumed volume for each oxide, which the added thickness mostly repeats.", "note": "This is one small glass. Its step scatters from glass to glass by 0.6 to 1.2 V, depending on the layer, so only the mean of many is a prediction. A state's shares are as the DFT code divides it among the atoms, and another division would give other shares.", "zero_of_the_shifts": "The blank only adds HfO₂ to HfO₂, which should shift nothing, yet its vacuum step lies 0.26 ± 0.05 V from that of the stack with no layer, for an unknown cause. So the zero of these shifts is unsure by about that much, and those from the blank were mostly more negative than the measured ones.", "threshold_shift_of_all_cells_V": {"mean": -0.339, "standard_error": 0.061, "cells": 121, "mean_from_the_stack_with_no_layer": -0.083}, "r2SCAN": {"vacuum_step_hafnia_less_silica_eV": -2.079, "slab_gap_eV": 1.598, "highest_filled_state_shares": {"O": 0.92, "Si": 0.02, "Hf": 0.0, "Ce": 0.04, "In": 0.01}, "lowest_empty_state_shares": {"O": 0.05, "Si": 0.0, "Hf": 0.0, "Ce": 0.94, "In": 0.0}, "threshold_shift_V": 0.664, "largest_force_left_eV_per_angstrom": 0.051, "dopants": {"Ce": {"effective_coordination_number": 5.38, "oxygen_bond_angstrom": 2.243, "share_of_its_oxygens_on_Si": 0.24, "share_of_its_oxygens_on_Hf": 0.67}, "In": {"effective_coordination_number": 4.29, "oxygen_bond_angstrom": 2.105, "share_of_its_oxygens_on_Si": 0.38, "share_of_its_oxygens_on_Hf": 0.5}}, "Si_O_Si_bridges": 44, "oxygens_on_one_Si": 9, "O_O_bonds": 0}, "structure_from_the_learned_potentials": {"cell_angstrom": [10.5, 10.5, 29.0], "elements": "O O O O O Si Si O Si Si Si O Si Si O O O Si O Si Si O O Si Si Si O O O O O Si O O O O O O O O Si O O O Si O O O O O O O O Si O O O Si Si O Si Si Si O Si O Si O O O O O Hf O O O Hf O Hf O O O O O O O Hf O O O Hf Hf O O O O Hf O O O O O O Hf Hf O Hf O Hf O O Hf O O Hf Hf O O Hf O Hf O Hf O Hf O Hf O O Hf O Hf O O Hf O O O O O O O Hf Hf O O Ce Ce Ce O O Ce O O In O In In O O O In O O O O", "tags": "1010110000001111001011010011000100110011101000010101110010110100101101102112222212121122122122212121111111122221112221122112111222121212212112111111111111111111111111", "positions_angstrom": [[10.002, 7.293, 10.576], [6.463, 9.793, 5.15], [8.419, 6.26, 12.305], [7.145, 3.904, 5.531], [6.602, 4.564, 12.375], [9.366, 0.77, 8.928], [5.062, 9.721, 5.988], [4.737, 3.018, 6.074], [2.286, 0.317, 6.068], [1.471, 7.931, 7.337], [6.609, 5.971, 8.423], [3.157, 4.156, 7.804], [2.915, 5.57, 11.694], [9.589, 5.855, 11.227], [1.287, 8.193, 8.94], [2.19, 6.824, 12.377], [5.326, 6.929, 8.049], [5.747, 4.28, 6.266], [1.967, 9.802, 16.316], [3.699, 2.698, 7.264], [0.342, 8.644, 10.183], [5.079, 3.56, 10.525], [3.79, 0.089, 5.432], [5.714, 4.942, 11.082], [8.681, 3.822, 6.099], [6.807, 9.943, 8.418], [9.962, 9.952, 9.702], [5.383, 9.578, 12.265], [4.597, 8.189, 5.878], [6.177, 4.528, 7.817], [0.676, 4.201, 8.443], [4.092, 2.372, 10.012], [8.748, 3.639, 7.719], [8.982, 10.395, 5.211], [0.206, 5.073, 12.105], [6.628, 5.771, 10.019], [1.889, 9.407, 6.78], [8.011, 6.479, 7.703], [9.776, 2.187, 9.635], [7.733, 0.742, 8.824], [2.153, 4.212, 9.101], [4.516, 2.015, 8.483], [0.324, 7.966, 13.862], [9.978, 0.842, 7.427], [9.97, 1.032, 5.811], [5.452, 10.163, 7.527], [8.366, 7.775, 5.388], [2.537, 2.876, 9.958], [2.732, 6.909, 7.085], [1.172, 9.067, 11.538], [0.962, 0.732, 5.204], [2.787, 8.758, 13.896], [4.11, 1.097, 10.98], [1.617, 8.242, 12.894], [9.45, 2.54, 5.452], [2.49, 1.681, 6.941], [8.136, 9.215, 12.039], [7.912, 9.303, 5.729], [6.804, 9.767, 11.395], [6.566, 9.228, 9.849], [9.066, 6.73, 6.443], [7.569, 5.32, 13.499], [4.341, 6.862, 6.739], [4.889, 5.607, 5.834], [5.142, 0.726, 12.179], [9.337, 5.275, 5.761], [9.722, 3.692, 9.005], [6.672, 0.926, 11.55], [0.046, 7.358, 6.773], [2.362, 5.422, 10.149], [9.182, 4.782, 10.072], [7.828, 9.237, 7.363], [9.468, 9.429, 22.31], [6.656, 9.447, 19.896], [3.942, 4.255, 18.285], [0.081, 0.68, 22.03], [6.8, 7.679, 23.401], [5.648, 2.429, 23.84], [4.209, 2.427, 22.32], [2.84, 9.421, 23.782], [1.401, 5.96, 19.853], [0.396, 5.93, 23.846], [8.886, 4.386, 13.988], [5.649, 5.933, 23.84], [9.323, 7.608, 18.114], [9.184, 0.503, 18.189], [6.8, 4.18, 23.406], [2.839, 5.924, 23.794], [7.138, 2.14, 15.479], [0.082, 4.178, 22.033], [9.465, 2.43, 22.313], [2.579, 7.632, 19.733], [2.803, 0.678, 21.835], [5.328, 4.177, 22.024], [2.84, 2.42, 23.799], [6.64, 5.957, 19.792], [9.467, 5.93, 22.309], [1.348, 1.079, 17.971], [0.396, 2.427, 23.85], [6.454, 4.216, 17.884], [3.949, 2.452, 20.109], [1.15, 4.072, 18.179], [1.443, 7.422, 17.739], [10.436, 2.469, 18.512], [0.005, 5.86, 18.251], [3.943, 9.465, 20.193], [7.846, 0.607, 19.748], [5.33, 7.676, 22.015], [4.211, 5.926, 22.32], [2.806, 7.665, 21.834], [8.087, 2.433, 23.778], [7.958, 7.694, 19.665], [4.344, 2.39, 16.328], [1.399, 2.418, 20.075], [1.548, 7.675, 23.419], [1.547, 4.174, 23.426], [8.056, 4.179, 21.821], [4.99, 9.277, 16.325], [5.167, 5.949, 18.311], [8.056, 0.684, 21.821], [6.797, 0.68, 23.403], [9.191, 5.952, 20.122], [2.578, 0.745, 19.735], [8.087, 9.43, 23.771], [2.511, 4.186, 19.738], [4.005, 0.69, 18.271], [5.106, 2.533, 18.315], [2.804, 4.167, 21.842], [0.397, 9.427, 23.847], [4.213, 9.426, 22.312], [10.156, 5.364, 16.253], [1.549, 0.675, 23.421], [6.655, 2.404, 19.74], [0.084, 7.68, 22.025], [7.689, 4.216, 19.735], [5.648, 9.429, 23.833], [8.088, 5.933, 23.773], [6.618, 0.615, 17.872], [8.058, 7.677, 21.818], [1.528, 2.713, 14.957], [6.588, 7.753, 18.009], [5.326, 0.679, 22.018], [8.035, 0.721, 16.413], [5.208, 9.484, 18.469], [8.167, 9.415, 15.49], [9.097, 4.193, 18.316], [0.251, 9.33, 17.873], [3.195, 8.072, 15.911], [0.864, 4.355, 13.972], [1.481, 9.424, 19.631], [6.536, 4.681, 14.786], [8.36, 4.107, 16.11], [4.501, 5.9, 11.553], [9.185, 2.355, 20.148], [5.408, 2.983, 14.627], [4.72, 1.485, 13.513], [8.847, 8.244, 13.619], [6.535, 7.88, 15.905], [3.945, 5.977, 20.139], [2.7, 4.354, 12.76], [3.975, 7.786, 18.294], [2.551, 1.341, 16.158], [9.169, 9.391, 20.185], [9.491, 2.244, 16.539], [7.559, 6.814, 14.458], [4.844, 6.495, 16.282]]}, "structure_after_r2SCAN": {"cell_angstrom": [10.5, 10.5, 29.0], "elements": "O O O O O Si Si O Si Si Si O Si Si O O O Si O Si Si O O Si Si Si O O O O O Si O O O O O O O O Si O O O Si O O O O O O O O Si O O O Si Si O Si Si Si O Si O Si O O O O O Hf O O O Hf O Hf O O O O O O O Hf O O O Hf Hf O O O O Hf O O O O O O Hf Hf O Hf O Hf O O Hf O O Hf Hf O O Hf O Hf O Hf O Hf O Hf O O Hf O Hf O O Hf O O O O O O O Hf Hf O O Ce Ce Ce O O Ce O O In O In In O O O In O O O O", "tags": "1010110000001111001011010011000100110011101000010101110010110100101101102112222212121122122122212121111111122221112221122112111222121212212112111111111111111111111111", "positions_angstrom": [[9.962, 7.359, 10.518], [6.463, 9.793, 5.15], [8.361, 6.308, 12.165], [7.145, 3.904, 5.531], [6.642, 4.464, 12.244], [9.326, 0.803, 8.903], [5.062, 9.721, 5.988], [4.737, 3.018, 6.074], [2.286, 0.317, 6.068], [1.471, 7.931, 7.337], [6.609, 5.971, 8.423], [3.157, 4.156, 7.804], [2.936, 5.645, 11.692], [9.594, 5.912, 11.154], [1.289, 8.208, 8.931], [2.301, 7.024, 12.182], [5.326, 6.929, 8.049], [5.747, 4.28, 6.266], [1.928, 9.848, 16.089], [3.699, 2.698, 7.264], [0.299, 8.7, 10.109], [4.983, 3.513, 10.548], [3.79, 0.089, 5.432], [5.685, 4.888, 11.02], [8.681, 3.822, 6.099], [6.807, 9.943, 8.418], [9.891, 9.967, 9.643], [5.38, 9.521, 12.246], [4.597, 8.189, 5.878], [6.177, 4.528, 7.817], [0.676, 4.201, 8.443], [4.033, 2.312, 9.997], [8.748, 3.639, 7.719], [8.982, 10.395, 5.211], [0.24, 5.235, 12.067], [6.616, 5.739, 10.002], [1.889, 9.407, 6.78], [8.011, 6.479, 7.703], [9.756, 2.199, 9.64], [7.696, 0.772, 8.808], [2.152, 4.189, 9.096], [4.516, 2.015, 8.483], [0.417, 8.015, 13.769], [9.978, 0.842, 7.427], [9.97, 1.032, 5.811], [5.452, 10.163, 7.527], [8.366, 7.775, 5.388], [2.482, 2.82, 9.921], [2.732, 6.909, 7.085], [1.095, 9.2, 11.449], [0.962, 0.732, 5.204], [2.8, 9.008, 13.682], [4.026, 1.009, 10.934], [1.645, 8.375, 12.741], [9.45, 2.54, 5.452], [2.49, 1.681, 6.941], [8.151, 9.289, 12.01], [7.912, 9.303, 5.729], [6.792, 9.775, 11.375], [6.57, 9.217, 9.841], [9.066, 6.73, 6.443], [7.537, 5.364, 13.329], [4.341, 6.862, 6.739], [4.889, 5.607, 5.834], [5.055, 0.652, 12.138], [9.337, 5.275, 5.761], [9.722, 3.696, 8.993], [6.579, 0.921, 11.523], [0.046, 7.358, 6.773], [2.395, 5.371, 10.165], [9.192, 4.801, 10.046], [7.828, 9.237, 7.363], [9.413, 9.565, 21.972], [6.613, 9.578, 19.558], [3.911, 4.403, 17.971], [0.026, 0.815, 21.692], [6.744, 7.815, 23.062], [5.593, 2.565, 23.502], [4.153, 2.563, 21.982], [2.785, 9.556, 23.444], [1.354, 6.071, 19.548], [0.341, 6.065, 23.508], [8.823, 4.398, 13.808], [5.593, 6.068, 23.502], [9.273, 7.714, 17.77], [9.123, 0.612, 17.84], [6.745, 4.316, 23.068], [2.784, 6.06, 23.456], [7.049, 2.29, 15.182], [0.026, 4.313, 21.695], [9.41, 2.565, 21.974], [2.515, 7.756, 19.407], [2.748, 0.813, 21.497], [5.273, 4.313, 21.686], [2.784, 2.556, 23.461], [6.597, 6.094, 19.49], [9.412, 6.065, 21.97], [1.28, 1.164, 17.662], [0.341, 2.562, 23.512], [6.423, 4.358, 17.591], [3.902, 2.565, 19.763], [1.13, 4.192, 17.845], [1.401, 7.536, 17.46], [10.408, 2.598, 18.172], [-0.014, 5.986, 17.935], [3.897, 9.615, 19.852], [7.798, 0.743, 19.408], [5.274, 7.811, 21.676], [4.156, 6.061, 21.981], [2.751, 7.801, 21.496], [8.032, 2.569, 23.44], [7.915, 7.822, 19.332], [4.311, 2.559, 16.045], [1.352, 2.547, 19.746], [1.493, 7.81, 23.081], [1.491, 4.31, 23.088], [8.001, 4.315, 21.483], [4.946, 9.401, 16.019], [5.126, 6.093, 18.023], [8.001, 0.819, 21.482], [6.742, 0.816, 23.065], [9.146, 6.094, 19.8], [2.517, 0.864, 19.401], [8.032, 9.566, 23.432], [2.471, 4.306, 19.407], [3.928, 0.811, 17.903], [5.061, 2.674, 17.989], [2.748, 4.303, 21.504], [0.342, 9.563, 23.509], [4.158, 9.561, 21.974], [10.21, 5.447, 15.938], [1.493, 0.811, 23.083], [6.618, 2.537, 19.413], [0.029, 7.816, 21.687], [7.649, 4.348, 19.422], [5.593, 9.565, 23.495], [8.033, 6.069, 23.434], [6.556, 0.76, 17.553], [8.003, 7.813, 21.48], [1.48, 2.624, 14.75], [6.539, 7.863, 17.692], [5.271, 0.815, 21.68], [7.961, 0.865, 16.082], [5.157, 9.615, 18.141], [8.13, 9.539, 15.225], [9.075, 4.338, 18.02], [0.18, 9.457, 17.577], [3.146, 8.131, 15.626], [0.768, 4.338, 13.942], [1.424, 9.544, 19.325], [6.424, 4.836, 14.582], [8.234, 4.245, 15.889], [4.541, 5.889, 11.554], [9.145, 2.476, 19.804], [5.322, 3.122, 14.299], [4.615, 1.436, 13.458], [8.934, 8.25, 13.501], [6.483, 8.015, 15.586], [3.897, 6.117, 19.812], [2.717, 4.55, 12.884], [3.928, 7.914, 17.984], [2.642, 1.321, 15.867], [9.136, 9.517, 19.832], [9.403, 2.399, 16.236], [7.652, 6.828, 14.368], [4.79, 6.629, 15.978]]}, "run_times": ["melt and quench of 2 cells with the learned potential PET-MAD, 64 runs (166 atoms): 2,064 to 6,425 s each on 4 vCPUs (AMD EPYC, Intel Xeon).", "r²SCAN relaxation, 127 runs (166 atoms): 439 to 4,465 s each on 16 vCPUs (AMD EPYC, Intel Xeon).", "HSE06 single point, 4 runs (166 atoms): 802 to 1,595 s each on 16 vCPUs (AMD EPYC, Intel Xeon).", "r²SCAN relaxation, with no result as it passed its time limit: 21,604 s on 16 vCPUs (AMD EPYC)."]}